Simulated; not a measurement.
{"formula": "Hg2Mo2O7", "space_group": "P-1", "property": "phonon spectrum", "method": {"name": "harmonic phonons by finite displacements in r²SCAN", "program": "The DFT code for the forces and phonopy 4.13 for the interpolation, with our own scripts for the force constants and sums", "known_error": "In our tests of r²SCAN on insulators without moments, the highest optical frequency at Γ, without any longitudinal shift, was typically 1.3% from the measured one (91 crystals) and the entropy at 298 K 1.2% (62), with nine in ten within about 6 and 4%, but one soft polar mode was 30% too low."}, "notes": ["The force constants are from frozen waves at 8 distinct wavevectors, on a superlattice that is at least 14 Å across.", "The LO–TO splitting is from Born charges and ε∞ found by perturbation theory with r²SCAN.", "The sums over the modes are given whether or not the crystal survives to each temperature, and leave out anharmonicity and thermal expansion.", "An instability between the calculated wavevectors could be missed, as could a weak one to a uniform strain.", "The Debye temperature is that of a Debye spectrum with the same mean frequency, and can lie far from the usual one, which rests on the sound waves.", "Wavevectors q are in the reciprocal axes of the conventional cell.", "The values leave out spin–orbit coupling.", "The remaining notes are on the crystal's structure and ground state.", "The gap in r²SCAN is typically 20 to 30% too narrow, by our tests."], "caution": "Some of these results are doubtful; see the notes after them.", "structure": {"cell": {"a": 7.075, "b": 7.173, "c": 8.173, "alpha": 64.68, "beta": 66.87, "gamma": 67.11}, "sites": [["Hg", "2i", 0.1259, 0.3249, 0.3792], ["Hg", "2i", 0.3172, 0.173, 0.6335], ["Mo", "2i", 0.2004, 0.6219, 0.8787], ["Mo", "2i", 0.3098, 0.8728, 0.1367], ["O", "2i", 0.0344, 0.5, 0.8364], ["O", "2i", 0.0963, 0.0955, 0.1646], ["O", "2i", 0.2031, 0.7855, 0.0094], ["O", "2i", 0.2685, 0.6836, 0.3548], ["O", "2i", 0.3234, 0.7524, 0.6536], ["O", "2i", 0.3991, 0.3923, 0.9458], ["O", "2i", 0.4692, 0.0455, 0.8487]], "relaxed_in": "r²SCAN", "starting_structure": "a calculated one from the Materials Project"}, "values": {"has_imaginary_modes": false, "highest_frequency_cm-1": 977, "optical_frequencies_at_gamma_cm-1": [35, 44, 44, 51, 58, 62, 62, 69, 69, 73, 95, 101, 113, 118, 135, 148, 153, 156, 166, 169, 189, 195, 202, 211, 214, 236, 242, 243, 251, 269, 277, 288, 288, 304, 311, 323, 332, 355, 361, 364, 375, 376, 389, 394, 421, 427, 453, 460, 485, 534, 611, 650, 679, 714, 767, 797, 801, 886, 905, 924, 939, 955, 976], "frequencies_at_zone_boundary_cm-1": {"q = (1/2, 1/2, 0)": [25, 28, 42, 46, 47, 48, 54, 58, 59, 70, 78, 85, 91, 95, 105, 106, 109, 115, 143, 148, 151, 174, 176, 176, 196, 209, 218, 220, 234, 236, 242, 249, 265, 288, 293, 300, 310, 318, 335, 347, 348, 359, 371, 376, 380, 384, 391, 420, 426, 446, 458, 487, 557, 635, 666, 668, 740, 774, 795, 812, 894, 896, 927, 963, 965, 973], "q = (0, 0, 1/2)": [25, 29, 40, 44, 44, 47, 56, 58, 63, 68, 76, 77, 94, 96, 100, 104, 123, 139, 150, 151, 163, 169, 177, 188, 190, 190, 199, 223, 230, 243, 246, 251, 265, 279, 282, 287, 307, 313, 328, 343, 355, 362, 365, 375, 376, 389, 398, 420, 423, 450, 461, 484, 594, 628, 633, 673, 723, 772, 797, 843, 889, 899, 938, 953, 956, 977], "q = (1/2, 1/2, 1/2)": [28, 39, 40, 46, 51, 53, 56, 59, 62, 67, 81, 91, 92, 92, 101, 104, 114, 131, 145, 147, 154, 174, 184, 189, 192, 194, 214, 218, 223, 233, 243, 244, 266, 286, 291, 302, 309, 321, 336, 348, 348, 361, 371, 372, 379, 387, 391, 423, 425, 460, 461, 487, 525, 614, 672, 720, 749, 784, 794, 816, 889, 905, 923, 946, 962, 971], "q = (1/2, 0, 0)": [29, 38, 41, 42, 52, 54, 57, 58, 60, 62, 75, 79, 93, 97, 112, 112, 120, 124, 129, 143, 153, 167, 178, 187, 191, 195, 208, 214, 223, 236, 242, 248, 260, 267, 290, 303, 306, 326, 332, 335, 359, 360, 370, 372, 376, 380, 399, 426, 434, 439, 460, 485, 613, 614, 631, 662, 740, 750, 869, 871, 879, 882, 934, 939, 962, 969], "q = (0, 1/2, 0)": [31, 33, 40, 41, 52, 53, 56, 58, 62, 63, 79, 79, 95, 103, 113, 114, 122, 126, 133, 138, 155, 171, 183, 186, 189, 196, 209, 214, 220, 233, 241, 245, 254, 267, 293, 297, 310, 331, 332, 352, 354, 363, 367, 368, 384, 386, 396, 420, 434, 457, 463, 485, 561, 575, 661, 675, 728, 743, 867, 871, 896, 900, 934, 941, 961, 964], "q = (1/2, 0, 1/2)": [32, 40, 41, 44, 45, 49, 54, 57, 59, 60, 85, 88, 95, 103, 110, 112, 130, 136, 138, 146, 164, 168, 171, 178, 188, 193, 201, 209, 218, 224, 246, 248, 260, 271, 285, 304, 310, 331, 334, 338, 359, 363, 368, 368, 380, 384, 400, 424, 426, 442, 466, 485, 567, 586, 656, 693, 729, 749, 864, 872, 895, 895, 933, 938, 958, 962], "q = (0, 1/2, 1/2)": [35, 38, 40, 40, 57, 57, 59, 60, 62, 63, 84, 92, 103, 110, 115, 118, 123, 132, 140, 146, 154, 165, 175, 181, 185, 186, 204, 216, 226, 227, 237, 242, 254, 266, 293, 299, 310, 329, 337, 357, 357, 364, 366, 372, 382, 385, 395, 414, 429, 448, 460, 486, 603, 617, 636, 664, 736, 755, 870, 873, 886, 892, 933, 944, 956, 961]}, "dispersion_cm-1": {"(ζ, 0, 0)": {"ζ = 0": [0, 0, 0, 35, 44, 47, 52, 58, 62, 62, 69, 70, 73, 95, 101, 118, 123, 135, 148, 153, 157, 166, 169, 189, 196, 202, 211, 214, 236, 243, 243, 253, 269, 287, 288, 291, 304, 311, 328, 332, 355, 361, 370, 376, 383, 389, 394, 421, 433, 453, 460, 485, 595, 611, 650, 679, 714, 790, 797, 834, 886, 905, 939, 945, 959, 976], "ζ = 1/4*": [23, 29, 39, 41, 42, 53, 54, 59, 60, 62, 69, 75, 79, 96, 101, 119, 123, 132, 136, 150, 154, 165, 166, 185, 194, 205, 208, 220, 231, 234, 245, 254, 263, 274, 288, 300, 305, 319, 330, 335, 354, 360, 370, 378, 380, 384, 396, 423, 433, 447, 460, 485, 601, 616, 638, 670, 726, 766, 837, 848, 884, 899, 935, 945, 958, 975], "ζ = 1/2": [29, 38, 41, 42, 52, 54, 57, 58, 60, 62, 75, 79, 93, 97, 112, 112, 120, 124, 129, 143, 153, 167, 178, 187, 191, 195, 208, 214, 223, 236, 242, 248, 260, 267, 290, 303, 306, 326, 332, 335, 359, 360, 370, 372, 376, 380, 399, 426, 434, 439, 460, 485, 613, 614, 631, 662, 740, 750, 869, 871, 879, 882, 934, 939, 962, 969]}, "(0, ζ, 0)": {"ζ = 0": [0, 0, 0, 35, 44, 46, 51, 58, 62, 62, 69, 70, 73, 95, 102, 117, 118, 135, 148, 153, 157, 166, 171, 189, 196, 202, 211, 214, 236, 243, 243, 255, 269, 284, 288, 289, 304, 315, 332, 340, 357, 361, 370, 376, 378, 389, 396, 421, 440, 460, 464, 485, 541, 611, 650, 679, 714, 781, 797, 876, 886, 905, 939, 948, 955, 976], "ζ = 1/4*": [20, 30, 35, 38, 42, 54, 57, 59, 61, 65, 68, 72, 83, 97, 105, 111, 120, 136, 140, 145, 153, 169, 182, 186, 191, 197, 210, 216, 230, 235, 243, 250, 256, 278, 291, 298, 305, 323, 333, 345, 355, 361, 370, 374, 381, 387, 395, 421, 437, 459, 463, 485, 548, 592, 659, 677, 719, 758, 832, 883, 885, 903, 936, 949, 953, 973], "ζ = 1/2": [31, 33, 40, 41, 52, 53, 56, 58, 62, 63, 79, 79, 95, 103, 113, 114, 122, 126, 133, 138, 155, 171, 183, 186, 189, 196, 209, 214, 220, 233, 241, 245, 254, 267, 293, 297, 310, 331, 332, 352, 354, 363, 367, 368, 384, 386, 396, 420, 434, 457, 463, 485, 561, 575, 661, 675, 728, 743, 867, 871, 896, 900, 934, 941, 961, 964]}, "(0, 0, ζ)": {"ζ = 0": [0, 0, 0, 35, 44, 46, 51, 58, 62, 62, 69, 73, 73, 95, 101, 114, 118, 135, 148, 153, 158, 166, 171, 189, 195, 202, 211, 214, 236, 243, 243, 251, 269, 277, 288, 288, 304, 311, 327, 332, 358, 361, 366, 375, 376, 389, 403, 421, 434, 459, 460, 485, 584, 611, 652, 679, 714, 771, 797, 839, 886, 905, 939, 953, 956, 976], "ζ = 1/4*": [11, 24, 38, 40, 44, 47, 53, 56, 59, 61, 71, 75, 89, 92, 101, 111, 122, 136, 146, 153, 159, 163, 176, 190, 194, 199, 203, 221, 231, 243, 245, 251, 266, 279, 285, 288, 305, 312, 327, 338, 357, 362, 366, 375, 376, 389, 401, 420, 429, 452, 461, 484, 587, 619, 643, 676, 719, 772, 797, 841, 887, 903, 939, 953, 956, 977], "ζ = 1/2": [25, 29, 40, 44, 44, 47, 56, 58, 63, 68, 76, 77, 94, 96, 100, 104, 123, 139, 150, 151, 163, 169, 177, 188, 190, 190, 199, 223, 230, 243, 246, 251, 265, 279, 282, 287, 307, 313, 328, 343, 355, 362, 365, 375, 376, 389, 398, 420, 423, 450, 461, 484, 594, 628, 633, 673, 723, 772, 797, 843, 889, 899, 938, 953, 956, 977]}}, "density_of_states": {"bin_width_cm-1": 50, "percent_of_modes": [7, 13, 9, 9, 9, 6, 6, 11, 4, 4, 0, 1, 2, 2, 2, 2, 1, 4, 3, 4]}, "mean_frequency_cm-1": 343, "mean_frequency_by_element_cm-1": {"Hg": 83, "Mo": 277, "O": 436}, "debye_temperature_of_the_mean_frequency_K": 658, "widest_gap_cm-1": 37, "branch_groups": [{"branches": 47, "range_cm-1": [0, 406], "kinetic_energy_percent": {"O": 54, "Hg": 25, "Mo": 21}}, {"branches": 4, "range_cm-1": [413, 470], "kinetic_energy_percent": {"O": 85, "Mo": 13}}, {"branches": 1, "range_cm-1": [484, 488], "kinetic_energy_percent": {"O": 97}}, {"branches": 10, "range_cm-1": [525, 910], "kinetic_energy_percent": {"O": 88, "Mo": 11}}, {"branches": 4, "range_cm-1": [920, 977], "kinetic_energy_percent": {"O": 91}}], "zero_point_energy_meV_per_atom": 63.7, "vibrational_free_energy_meV_per_atom": {"50 K": 63, "100 K": 60, "200 K": 45, "298 K": 23, "600 K": -83, "1000 K": -277}, "vibrational_entropy_J_per_K_mol_atoms": {"50 K": 3.9, "100 K": 9.3, "200 K": 18.4, "298 K": 25.5, "600 K": 40.4, "1000 K": 52.5}, "isochoric_heat_capacity_J_per_K_mol_atoms": {"50 K": 5.5, "100 K": 10.3, "200 K": 16.2, "298 K": 19.3, "600 K": 23.0, "1000 K": 24.2}, "isochoric_specific_heat_at_298_K_J_per_g_K": 0.3, "mean_on_site_force_constant_N_per_m": {"Hg": 141, "Mo": 744, "O": 247}, "rms_displacement_along_one_axis_at_298_K_Å": null, "rms_displacement_along_one_axis_at_0_K_Å": null, "rms_displacement_by_axis_at_298_K_Å": null}, "ground_state": {"method": "r²SCAN", "program": "dft", "energy_above_hull_meV_per_atom": 0, "magnetic_order": "none"}, "notes_on_the_results": {"notes": ["No mode is imaginary at the wavevectors that were calculated. Between them the interpolation dips to 9i cm⁻¹ in a few modes, which is probably its own error. Calculated directly at q = (1/8, 0, 1/4), where it gave 8i, the lowest mode is 18 cm⁻¹.", "The optical frequencies at Γ are without the shift of the longitudinal modes, which takes none above the highest.", "The zone's boundary is listed only where a wave doubles the cell. The softest mode there has 41% of its kinetic energy on O, 30% on Mo and 29% on Hg. O moves furthest.", "The displacements are unsettled and may be far off, and the sums at 50 to 200 K are less sure than the rest, since they rest on the longest waves, which the interpolation makes too soft.", "The dispersion's lines are in the reciprocal axes of the conventional cell, and run from Γ up to the wave that doubles the primitive cell. A point with * is interpolated, which is least sure for the lowest branches, and can make a real mode imaginary. At ζ = 0 the longitudinal modes have their shift for that direction. Here the interpolation may well make the lowest modes too soft."]}, "run_times": {"this_property": ["r²SCAN single point, 332 runs: from 11 s (22 atoms, 96 k-points) to 9.8 min (176 atoms, 12 k-points) on 16 vCPUs, summing to 6.8 h.", "r²SCAN DFPT permittivity and Born charges with their ground state (22 atoms, 48 k-points, further k-points of its own for the field's response): 46 s on 16 vCPUs (Intel Xeon).", "phonopy, phonon spectrum and thermal properties from given force constants (22 atoms): 11 s on 4 vCPUs (AMD EPYC).", "phonopy, phonon density of states from given force constants (22 atoms): 5 s on 4 vCPUs (AMD EPYC).", "phonopy, phonon dispersion from given force constants (22 atoms): 2 s on 4 vCPUs (AMD EPYC).", "Together these used 109 vCPU-hours."]}}